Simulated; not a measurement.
{"formula": "RbMnSb", "space_group": "P4/nmm", "property": "electric field gradients and quadrupole couplings", "method": {"name": "r²SCAN+rVV10", "program": "dft", "known_error": "In our tests on 74 crystals, none a known magnet or with a U, 83 quadrupole couplings lay typically 10% from the measured ones, but small ones can be far off, and in four salts with nearly degenerate d orbitals Fe's Mössbauer splittings were mostly 1.6 to 3 times too large."}, "notes": ["The gradients are for atoms at rest. Vzz is the tensor's principal value of largest size. A coupling is the size of eQVzz/h, for the isotope's tabulated quadrupole moment Q (Stone, IAEA, INDC(NDS)-0833, 2021).", "Spin–orbit coupling is left out, which can move the gradients at and beside Sb. In our tests it moved some heavy elements' by next to nothing, and Bi's in Bi₂Se₃ by over half.", "The gradients are those of the magnetic state, whose order, uneven filling of the orbitals or slight distortion can give a site a gradient or an asymmetry that the structure's symmetry forbids. Where it makes a site's atoms differ, the largest is given. An NQR line leaves out the hyperfine field of that order, which would split it.", "The remaining notes are on the crystal's structure and ground state.", "Without a U, the gap in r²SCAN+rVV10 of a compound with moments on an open d shell can be several times too narrow.", "With spin–orbit coupling a gap in r²SCAN+rVV10 is usually too narrow, so it needn't be nearer the real one than the gap without.", "r²SCAN+rVV10 can choose the wrong magnetic order, or give one to a crystal that really has none."], "structure": {"origin_choice": 2, "cell": {"a": 4.694, "c": 8.447}, "sites": [["Rb", "2c", 0.25, 0.25, 0.3524], ["Mn", "2a", 0.75, 0.25, 0], ["Sb", "2c", 0.25, 0.25, 0.8187]], "relaxed_in": "r²SCAN+rVV10", "starting_structure": "a measured one from the Crystallography Open Database"}, "values": {"sites": {"Rb": {"Vzz_1e21_V_per_m2": 0.35, "asymmetry": 0.0, "isotope": "87Rb", "quadrupole_coupling_size_MHz": 1.14, "highest_NQR_line_MHz": 0.568}, "Mn": {"Vzz_1e21_V_per_m2": 1.64, "asymmetry": 0.0, "isotope": "55Mn", "quadrupole_coupling_size_MHz": 13.1, "highest_NQR_line_MHz": 3.93}, "Sb": {"Vzz_1e21_V_per_m2": -0.41, "asymmetry": 0.0, "Vzz_axis": "along c", "isotope": "121Sb", "quadrupole_coupling_size_MHz": 5.39, "highest_NQR_line_MHz": 1.62}}}, "ground_state": {"method": "r²SCAN+rVV10", "program": "dft", "energy_above_hull_meV_per_atom": 0, "magnetic_order": "antiferromagnetic"}, "notes_on_the_results": {"notes": ["By Löwdin's projections, Sb's p orbital along the axis of Vzz holds 1.57 electrons, and the two across it 1.52 each on average. These counts move charge from anions to cations, so they compare only between sites with like neighbours, and to about 0.03 electron. In our tests an imbalance of under 0.2 electron followed the gradient poorly."]}, "run_times": {"this_property": ["r²SCAN+rVV10 single point with electric field gradients (12 atoms, 128 k-points, spin-polarised): 15 s on 16 vCPUs (AMD EPYC).", "r²SCAN+rVV10 single point (12 atoms, 128 k-points, spin-polarised): 18 s on 16 vCPUs (AMD EPYC).", "Together these used 8.8 vCPU-minutes."]}}